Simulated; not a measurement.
{"formula": "Co3Cr3Te2O16", "space_group": "Cm", "property": "magnetic ground state among collinear orders", "method": {"name": "r²SCAN+U (U = 2.3 eV on Co and 1 eV on Cr)", "program": "dft", "known_error": "On oxides and halides with a U in our tests, it told rightly whether a magnet has a net moment or is an antiferromagnet in 158 of 184, missed measured ordered moments by 0.3 μB on average, and gave an order to 10 of 11 that really have none. Its competing phases and elements may have used any of our builds. Put on one zero, their energies agreed within 0.13 meV per atom in nine of ten, but about one magnetic run in fifty ended in another state."}, "notes": ["The moments are spins alone, and a site's is that within a sphere whose radius is about 0.4 of its atom's shortest bond.", "A label such as Co1 counts that element's sites, in the structure's order.", "The values with spin–orbit coupling rest on a further run, with no atom moved and the spins started along c. All the others leave it out."], "caution": "Some of these results are doubtful; see the notes after them.", "structure": {"cell": {"a": 9.903, "b": 5.76, "c": 9.03, "beta": 91.71}, "sites": [["Co", "2a", 0, 0, 0], ["Co", "4b", 0.0846, 0.2559, 0.4998], ["Cr", "2a", 0.3402, 0, 0.4863], ["Cr", "4b", 0.2555, 0.2564, 0.9922], ["Te", "2a", 0.5097, 0, 0.2203], ["Te", "2a", 0.8424, 0, 0.7173], ["O", "2a", 0.0078, 0, 0.6137], ["O", "2a", 0.1687, 0, 0.9105], ["O", "2a", 0.1693, 0, 0.4108], ["O", "2a", 0.343, 0, 0.1119], ["O", "2a", 0.5021, 0, 0.5997], ["O", "2a", 0.6528, 0, 0.3767], ["O", "2a", 0.6908, 0, 0.8592], ["O", "2a", 0.8383, 0, 0.1021], ["O", "4b", 0.0894, 0.2511, 0.1151], ["O", "4b", 0.2574, 0.2509, 0.6119], ["O", "4b", 0.4155, 0.2813, 0.8698], ["O", "4b", 0.4312, 0.2213, 0.3658]], "relaxed_in": "r²SCAN+U (U = 2.3 eV on Co and 1 eV on Cr)", "starting_structure": "a calculated one from the Materials Project"}, "values": {"magnetic_order": "ferromagnetic", "net_moment_μB_per_formula_unit": 7.0, "magnetisation_T": 0.32, "site_moments_μB": {"Co1": 0.05, "Cr1": 1.8, "Cr2": 2.1, "O1": -0.03, "O2": -0.23, "O3": -0.19, "O5": -0.05, "O8": -0.05, "O12": -0.04}, "with_spin_orbit": {"sizes_of_spin_moments_μB": {"Cr": {"from": 1.8, "to": 2.1}, "O": {"from": 0.0, "to": 0.23}}, "net_spin_moment_μB_per_formula_unit": 7.0}, "without_it_on_the_same_k_points": {"sizes_of_spin_moments_μB": {"Cr": {"from": 1.81, "to": 2.1}, "O": {"from": 0.0, "to": 0.23}}, "net_spin_moment_μB_per_formula_unit": 7.0}, "list_of_orders": [{"order": "spins opposed in none of the Cr2–Cr2 pairs at 2.81 Å, none of the Cr1–Cr2 pairs at 4.75 Å and all at 4.90 Å", "energy_meV_per_magnetic_atom": -2.3}, {"order": "spins opposed in none of the Cr2–Cr2 pairs at 2.81 Å, all of the Cr1–Cr2 pairs at 4.75 Å and none at 4.90 Å", "energy_meV_per_magnetic_atom": -2.2}, {"order": "spins opposed in all of the Cr2–Cr2 pairs at 2.81 Å, none of the Cr1–Cr2 pairs at 4.75 Å and all at 4.90 Å", "energy_meV_per_magnetic_atom": -1.6}, {"order": "parallel spins", "energy_meV_per_magnetic_atom": 0}]}, "ground_state": {"method": "r²SCAN+U", "program": "dft", "energy_above_hull_meV_per_atom": 113}, "notes_on_the_results": {"notes": ["By their coarse meshes of k-points, the list's energies can be several meV off.", "The magnetic order is undecided, since the lowest states are too close to rank with confidence. One of them has opposed spins and no net moment, and the values are for another.", "This is the lowest state found from 22 collinear starts. The list's distances and energies, per Cr, are from rougher runs with fewer k-points, on the structure relaxed from parallel spins. With the full k-points, and relaxed only where that promised a gain, the best other state (spins opposed in all of the Cr2–Cr2 pairs at 2.81 Å, none of Cr1–Cr2 at 4.75 Å and all at 4.90 Å) lies 0.3 meV per Cr higher. The list leaves out further states.", "The electrons with a U may settle in several states, and this is the lowest that a search found in this cell.", "In our tests on oxides of tetravalent or pentavalent Cr, so narrow a gap in r²SCAN with a U was typically a quarter of HSE06's. So it may be several times too narrow, though the only one that we could set against measurement was too wide."]}}